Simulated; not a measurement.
{"series": "W through sheets with one chalcogen vacancy in the upper face", "what_changes": "the sheet", "about": "These values are gathered from the members' own records, and the series may have further members that aren't given here. A pair of members is compared in the methods that have both. The methods disagree on it if two put it in opposite orders, each by more than any stated margin, and it's otherwise too close to tell if one is within that margin. Signs are counted likewise. A percentage is null where the mean size is within the margin. Agreement between methods doesn't show that they're right.", "quantities": [{"quantity": "the barrier for one neutral atom to pass through, from where it lands on the upper face (0 where it falls into the opening; a low one can hide a deep trap, as it leaves out the energy to get away), in eV", "methods_and_checks": ["Plane-wave PAW DFT in our DFT code, on a neutral, free-standing sheet. r²SCAN+rVV10 (in TaS₂ and NbS₂, rev-vdW-DF2) relaxed the minima and paths, which the learned potential PET-MAD-S 1.6 proposed, and the other functionals are single points at its structures. The barriers are unchecked, as we found no measured one for a metal's passage through a known opening. Against related measurements, mostly on supported sheets or bulk crystals, r²SCAN+rVV10 missed two of our marks. Taking a top under the free atom's energy plus 0.3 eV as passable, it gave 4 of 5 reported outcomes (3 of them inferred with DFT's help), but not the only one that was blocked, Au at bilayer silica. For K on graphene it gave a binding 46% (0.46 eV) stronger, and a height just over 7% lower, than those on graphite, against marks of 25% and 7%. It met our marks on 6 bond lengths in graphene's holes (1.2% off on average; 4 are EXAFS fits of N-doped carbon powders) and on adatoms' sites and magnetism (5 of 6 right, but not Co's site). The search can miss a lower path or minimum. A second one, with other random starts and twice the effort, moved 5 of 58 random cases' barriers by over 0.1 eV: one down by 0.4 eV (53%), and four up by 8 to 14%. Another learned potential led DFT to a barrier over 0.1 eV lower in 2 of 27 (by 4 to 5%), and to such a deeper minimum in 1 of 28 (by 7% of its binding). Cells about twice as large moved 10 barriers by 0.05 eV on average (1.5% of their mean, but 45% of the smallest), and their binding energies by up to 7%, though the cases that depend most on the k-mesh weren't among them. In 4 cases VASP, on the same structures, differed by up to 0.02 eV in the barrier (at most 8%) and up to 0.13 eV in the binding energy (29% of that one)."], "members": [{"member": "monolayer 1H-MoSe₂", "note": "In r²SCAN+rVV10 the cell's moment is 0 μB at the upper landing and 4 at the top, so the barrier assumes that the spin changes freely on the way.", "r²SCAN+rVV10": 3.81, "HSE06+rVV10": 4.01, "rev-vdW-DF2": 4.15, "RPBE": 3.69}, {"member": "monolayer 1H-MoS₂", "note": "On the way from below the atom meets a trap, out of which it has to climb about 4.1 eV in r²SCAN+rVV10, more than the barrier from that side. In r²SCAN+rVV10 the cell's moment is 2 μB at the upper landing and 0 at the top, so the barrier assumes that the spin changes freely on the way.", "r²SCAN+rVV10": 3.1, "HSE06+rVV10": 2.84, "rev-vdW-DF2": 2.95, "RPBE": 3.22}, {"member": "monolayer 1H-MoTe₂", "note": "On the way from below the atom meets a trap, out of which it has to climb about 2.3 eV in r²SCAN+rVV10, more than the barrier from that side. A negative barrier means that those single points put the top's structure under the landing's, so that they show no barrier at that structure. In r²SCAN+rVV10 the cell's moment is 0 μB at the upper landing and 4 at the top, so the barrier assumes that the spin changes freely on the way.", "r²SCAN+rVV10": 4.52, "HSE06+rVV10": 4.33, "rev-vdW-DF2": 4.98, "RPBE": 4.57}, {"member": "monolayer 1H-NbS₂", "note": "A trap lies on the path, out of which the atom has to climb about 1.5 eV in rev-vdW-DF2, more than the barrier from above. On the way from below the atom meets a trap, out of which it has to climb about 1.5 eV in rev-vdW-DF2, more than the barrier from that side.", "rev-vdW-DF2": 1.17, "r²SCAN+rVV10": 1.23, "RPBE": 1.01}, {"member": "monolayer 1H-TaS₂", "note": "On the way from below the atom meets a trap, out of which it has to climb about 2.0 eV in rev-vdW-DF2, more than the barrier from that side.", "rev-vdW-DF2": 1.92, "RPBE": 2.11}, {"member": "monolayer 1H-WSe₂", "note": "On the way from below the atom meets a trap, out of which it has to climb about 1.0 eV in r²SCAN+rVV10, more than the barrier from that side. In r²SCAN+rVV10 the cell's moment is 2 μB at the upper landing and 4 at the top, so the barrier assumes that the spin changes freely on the way.", "r²SCAN+rVV10": 3.88, "HSE06+rVV10": 4.0, "rev-vdW-DF2": 3.9, "RPBE": 3.64}, {"member": "monolayer 1H-WS₂", "note": "On the way from below the atom meets a trap, out of which it has to climb about 4.0 eV in r²SCAN+rVV10, more than the barrier from that side. In r²SCAN+rVV10 the cell's moment is 2 μB at the upper landing and 0 at the top, so the barrier assumes that the spin changes freely on the way.", "r²SCAN+rVV10": 4.12, "HSE06+rVV10": 4.08, "rev-vdW-DF2": 3.99, "RPBE": 4.33}, {"member": "monolayer 1T-HfSe₂", "note": "A trap lies on the path, out of which the atom has to climb about 1.5 eV in r²SCAN+rVV10, more than the barrier from above. In r²SCAN+rVV10 the cell's moment is 0 μB at the upper landing and 2 at the top, so the barrier assumes that the spin changes freely on the way. The finer k-mesh moved r²SCAN+rVV10's barrier from 1.31 to 1.54 eV, so it probably depends on the cell's size too.", "r²SCAN+rVV10": 1.54, "HSE06+rVV10": 1.65, "rev-vdW-DF2": 1.23, "RPBE": 1.23}, {"member": "monolayer 1T-HfS₂", "note": "In r²SCAN+rVV10 the cell's moment is 0 μB at the upper landing and 2 at the top, so the barrier assumes that the spin changes freely on the way.", "r²SCAN+rVV10": 2.1, "HSE06+rVV10": 2.22, "rev-vdW-DF2": 1.88, "RPBE": 1.93}, {"member": "monolayer 1T-PtSe₂", "note": "A trap lies on the path, out of which the atom has to climb about 3.0 eV in r²SCAN+rVV10, more than the barrier from above. On the way from below the atom meets a trap, out of which it has to climb about 1.7 eV in r²SCAN+rVV10, more than the barrier from that side. In r²SCAN+rVV10 the cell's moment is 2 μB at the upper landing and 4 at the top, so the barrier assumes that the spin changes freely on the way. The finer k-mesh moved r²SCAN+rVV10's barrier from 2.57 to 3.00 eV, so it probably depends on the cell's size too.", "r²SCAN+rVV10": 3.0, "HSE06+rVV10": 3.24, "rev-vdW-DF2": 2.43, "RPBE": 2.15}, {"member": "monolayer 1T-PtS₂", "note": "A trap lies on the path, out of which the atom has to climb about 5.2 eV in r²SCAN+rVV10, more than the barrier from above. On the way from below the atom meets a trap, out of which it has to climb about 3.7 eV in r²SCAN+rVV10, more than the barrier from that side. In r²SCAN+rVV10 the cell's moment is 2 μB at the upper landing and 4 at the top, so the barrier assumes that the spin changes freely on the way.", "r²SCAN+rVV10": 2.66, "HSE06+rVV10": 2.72, "rev-vdW-DF2": 2.63, "RPBE": 2.24}, {"member": "monolayer 1T-SnS₂", "note": "A trap lies on the path, out of which the atom has to climb about 3.6 eV in r²SCAN+rVV10, more than the barrier from above. On the way from below the atom meets a trap, out of which it has to climb about 3.3 eV in r²SCAN+rVV10, more than the barrier from that side. The finer k-mesh moved r²SCAN+rVV10's binding energy from 8.31 to 7.96 eV, so it probably depends on the cell's size too. The finer k-mesh moved r²SCAN+rVV10's barrier from 0.56 to 0.75 eV, so it probably depends on the cell's size too.", "r²SCAN+rVV10": 0.75, "HSE06+rVV10": 0.84, "rev-vdW-DF2": 0.41, "RPBE": 0.38}, {"member": "monolayer 1T-TiS₂", "note": "A trap lies on the path, out of which the atom has to climb about 1.6 eV in r²SCAN+rVV10, more than the barrier from above. In r²SCAN+rVV10 the cell's moment is 2 μB at the upper landing and 4 at the top, so the barrier assumes that the spin changes freely on the way. Another proposed path gave no reliable top, and could be lower.", "r²SCAN+rVV10": 0.6, "HSE06+rVV10": 0.42, "rev-vdW-DF2": 0.64, "RPBE": 0.8}, {"member": "monolayer GaSe", "note": "A trap lies on the path, out of which the atom has to climb about 5.2 eV in r²SCAN+rVV10, more than the barrier from above. In r²SCAN+rVV10 the cell's moment is 2 μB at the upper landing and 4 at the top, so the barrier assumes that the spin changes freely on the way. In r²SCAN+rVV10 the opening holds the atom 5.5 eV more tightly than the perfect sheet does, so getting away costs more than passing.", "r²SCAN+rVV10": 2.57, "HSE06+rVV10": 2.5, "rev-vdW-DF2": 2.5, "RPBE": 2.4}, {"member": "monolayer InSe", "note": "A trap lies on the path, out of which the atom has to climb about 3.6 eV in r²SCAN+rVV10, more than the barrier from above. On the way from below the atom meets a trap, out of which it has to climb about 2.8 eV in r²SCAN+rVV10, more than the barrier from that side. The highest hop stays outside the sheet, on one face, so the crossing itself is easier than the barrier. In r²SCAN+rVV10 the cell's moment is 4 μB at the upper landing and 2 at the top, so the barrier assumes that the spin changes freely on the way. In r²SCAN+rVV10 the opening holds the atom 4.4 eV more tightly than the perfect sheet does, so getting away costs more than passing. The finer k-mesh moved r²SCAN+rVV10's barrier from 1.26 to 1.52 eV, so it probably depends on the cell's size too.", "r²SCAN+rVV10": 1.52, "HSE06+rVV10": 1.69, "rev-vdW-DF2": 0.4, "RPBE": 0.39}]}, {"quantity": "the atom's binding energy in the deepest minimum that was found at the opening with the sheet's atoms in their places, from the free atom (positive where it binds), in eV", "methods_and_checks": ["Plane-wave PAW DFT in our DFT code, on a neutral, free-standing sheet. r²SCAN+rVV10 (in TaS₂ and NbS₂, rev-vdW-DF2) relaxed the minima and paths, which the learned potential PET-MAD-S 1.6 proposed, and the other functionals are single points at its structures. The barriers are unchecked, as we found no measured one for a metal's passage through a known opening. Against related measurements, mostly on supported sheets or bulk crystals, r²SCAN+rVV10 missed two of our marks. Taking a top under the free atom's energy plus 0.3 eV as passable, it gave 4 of 5 reported outcomes (3 of them inferred with DFT's help), but not the only one that was blocked, Au at bilayer silica. For K on graphene it gave a binding 46% (0.46 eV) stronger, and a height just over 7% lower, than those on graphite, against marks of 25% and 7%. It met our marks on 6 bond lengths in graphene's holes (1.2% off on average; 4 are EXAFS fits of N-doped carbon powders) and on adatoms' sites and magnetism (5 of 6 right, but not Co's site). The search can miss a lower path or minimum. A second one, with other random starts and twice the effort, moved 5 of 58 random cases' barriers by over 0.1 eV: one down by 0.4 eV (53%), and four up by 8 to 14%. Another learned potential led DFT to a barrier over 0.1 eV lower in 2 of 27 (by 4 to 5%), and to such a deeper minimum in 1 of 28 (by 7% of its binding). Cells about twice as large moved 10 barriers by 0.05 eV on average (1.5% of their mean, but 45% of the smallest), and their binding energies by up to 7%, though the cases that depend most on the k-mesh weren't among them. In 4 cases VASP, on the same structures, differed by up to 0.02 eV in the barrier (at most 8%) and up to 0.13 eV in the binding energy (29% of that one)."], "members": [{"member": "monolayer 1H-MoSe₂", "note": "In r²SCAN+rVV10 a minimum with an atom of the sheet out of its place lies 0.67 eV deeper.", "r²SCAN+rVV10": 5.02, "HSE06+rVV10": 5.38, "rev-vdW-DF2": 5.51, "RPBE": 4.21}, {"member": "monolayer 1H-MoS₂", "note": "In r²SCAN+rVV10 a minimum with an atom of the sheet out of its place lies 1.1 eV deeper.", "r²SCAN+rVV10": 4.7, "HSE06+rVV10": 4.92, "rev-vdW-DF2": 5.12, "RPBE": 3.96}, {"member": "monolayer 1H-MoTe₂", "r²SCAN+rVV10": 6.12, "HSE06+rVV10": 6.44, "rev-vdW-DF2": 6.6, "RPBE": 5.37}, {"member": "monolayer 1H-NbS₂", "note": "In rev-vdW-DF2 a minimum with an atom of the sheet out of its place lies 0.86 eV deeper.", "rev-vdW-DF2": 6.56, "r²SCAN+rVV10": 5.98, "RPBE": 5.38}, {"member": "monolayer 1H-TaS₂", "rev-vdW-DF2": 6.19, "r²SCAN+rVV10": 5.59, "RPBE": 4.99}, {"member": "monolayer 1H-WSe₂", "r²SCAN+rVV10": 4.79, "HSE06+rVV10": 4.94, "rev-vdW-DF2": 5.2, "RPBE": 4.0}, {"member": "monolayer 1H-WS₂", "r²SCAN+rVV10": 4.52, "HSE06+rVV10": 4.7, "rev-vdW-DF2": 4.91, "RPBE": 3.73}, {"member": "monolayer 1T-HfSe₂", "note": "The finer k-mesh moved r²SCAN+rVV10's barrier from 1.31 to 1.54 eV, so it probably depends on the cell's size too.", "r²SCAN+rVV10": 4.55, "HSE06+rVV10": 4.59, "rev-vdW-DF2": 5.17, "RPBE": 4.16}, {"member": "monolayer 1T-HfS₂", "r²SCAN+rVV10": 4.84, "HSE06+rVV10": 5.0, "rev-vdW-DF2": 5.36, "RPBE": 4.3}, {"member": "monolayer 1T-PtSe₂", "note": "In r²SCAN+rVV10 a minimum with an atom of the sheet out of its place lies 1.44 eV deeper. The finer k-mesh moved r²SCAN+rVV10's barrier from 2.57 to 3.00 eV, so it probably depends on the cell's size too.", "r²SCAN+rVV10": 5.86, "HSE06+rVV10": 5.69, "rev-vdW-DF2": 6.23, "RPBE": 4.98}, {"member": "monolayer 1T-PtS₂", "note": "In r²SCAN+rVV10 a minimum with an atom of the sheet out of its place lies 1.87 eV deeper. In its deepest minimum the guest has taken the site of one Pt, which it has pushed 2.0 Å away. That minimum still counts, as that atom keeps at least half of its bonds.", "r²SCAN+rVV10": 5.83, "HSE06+rVV10": 5.8, "rev-vdW-DF2": 6.23, "RPBE": 5.19}, {"member": "monolayer 1T-SnS₂", "note": "The finer k-mesh moved r²SCAN+rVV10's binding energy from 8.31 to 7.96 eV, so it probably depends on the cell's size too. The finer k-mesh moved r²SCAN+rVV10's barrier from 0.56 to 0.75 eV, so it probably depends on the cell's size too.", "r²SCAN+rVV10": 7.96, "HSE06+rVV10": 7.77, "rev-vdW-DF2": 8.8, "RPBE": 7.64}, {"member": "monolayer 1T-TiS₂", "note": "In its deepest minimum the guest has taken the site of one Ti, which it has pushed 2.2 Å away. That minimum still counts, as that atom keeps at least half of its bonds. Another proposed path gave no reliable top, and could be lower.", "r²SCAN+rVV10": 6.24, "HSE06+rVV10": 6.15, "rev-vdW-DF2": 7.11, "RPBE": 6.03}, {"member": "monolayer GaSe", "r²SCAN+rVV10": 6.48, "HSE06+rVV10": 6.62, "rev-vdW-DF2": 6.63, "RPBE": 5.66}, {"member": "monolayer InSe", "note": "The finer k-mesh moved r²SCAN+rVV10's barrier from 1.26 to 1.52 eV, so it probably depends on the cell's size too.", "r²SCAN+rVV10": 5.64, "HSE06+rVV10": 5.82, "rev-vdW-DF2": 5.85, "RPBE": 4.91}], "agreement": {"margin": 0.1, "all methods": {"on_each_member's_sign": {"agree": 15, "disagree": 0}, "on_each_pair's_order": {"agree": 86, "disagree": 6, "too_close_to_tell": 13}}, "rev-vdW-DF2 against r²SCAN+rVV10": {"on_each_member's_sign": {"agree": 15, "disagree": 0}, "on_each_pair's_order": {"agree": 92, "disagree": 1, "too_close_to_tell": 12}, "mean_difference": 0.49, "mean_absolute_difference_as_percent_of_the_mean_size": 8.7, "mean_absolute_difference_in_changes_between_members_as_percent_of_their_mean_size": 21.7}, "RPBE against r²SCAN+rVV10": {"on_each_member's_sign": {"agree": 15, "disagree": 0}, "on_each_pair's_order": {"agree": 92, "disagree": 3, "too_close_to_tell": 10}, "mean_difference": -0.641, "mean_absolute_difference_as_percent_of_the_mean_size": 11.4, "mean_absolute_difference_in_changes_between_members_as_percent_of_their_mean_size": 21.8}, "HSE06+rVV10 against r²SCAN+rVV10": {"on_each_member's_sign": {"agree": 13, "disagree": 0}, "on_each_pair's_order": {"agree": 70, "too_close_to_tell": 6}, "mean_difference": 0.0977, "mean_absolute_difference_as_percent_of_the_mean_size": 3.1, "mean_absolute_difference_in_changes_between_members_as_percent_of_their_mean_size": 18.3}}}]}